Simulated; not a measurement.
{"formula": "CaZr2Zn6", "space_group": "P6/mmm", "property": "relaxed structure and formation energy", "method": {"name": "r²SCAN", "program": "dft", "known_error": "On alloys and other crystals with few anions or none in our tests, it missed measured formation enthalpies by 0.05 eV per atom and volumes by 1.5% on average. Its competing phases and elements may have used any of our builds. Put on one zero, their energies agreed within 0.13 meV per atom in nine of ten, but about one magnetic run in fifty ended in another state."}, "notes": ["A learned potential took the relaxation's first steps, and DFT finished it. No distortion of lower symmetry was looked for, except any that an order of spins or orbitals brings, so the crystal may be unstable against one.", "The hull is built from a list of measured and predicted phases of these elements, in the same method. Most of those were relaxed by a learned potential and then loosely by DFT, which in a few left the potential's cell as it was.", "In our tests the cohesive energies of 22 transition metals missed by 0.4 eV per atom on average, and a compound carries its elements' errors in proportion.", "The states at the Fermi level are averaged over about 0.1 eV.", "Our list of phases has no other structure of this formula, so none was compared."], "caution": "Some of these results are doubtful; see the notes after them.", "values": {"formation_energy_eV_per_atom": -0.298, "energy_above_hull_meV_per_atom": 58, "cohesive_energy_eV_per_atom": 2.77, "band_gap_eV": 0.0, "states_at_fermi_level_per_eV_per_atom": 0.37, "unenhanced_sommerfeld_coefficient_mJ_per_K2_per_mol_of_atoms": 0.87, "density_g_per_cm3": 6.34, "volume_Å3_per_atom": 17.9, "magnetic_order": "antiferromagnetic", "kind_of_order_is_decided_in_this_method": true, "net_moment_μB_per_formula_unit": 0.0, "dimensions_of_bonding": 3, "is_polar": false, "nearest_neighbours_Å": {"Zn–Zn": 2.44, "Zr–Zn": 2.98, "Ca–Zn": 3.04}, "neighbours": {"Ca": "12 Zn at 3.04 Å and 2 Ca at 3.24 Å", "Zr": "12 Zn at 2.98 Å and 2 Zr at 3.24 Å", "Zn": "3 Zn (1 at 2.44 and 2 at 2.57 Å), 4 Zr at 2.98 Å and 2 Ca at 3.04 Å"}, "lowest_mixture_of_other_formulas": [{"formula": "ZrZn2", "space_group": "Fd-3m", "share_of_atoms": 0.667, "formation_energy_eV_per_atom": -0.374, "structure_is_from": "the Materials Project"}, {"formula": "CaZn2", "space_group": "Imma", "share_of_atoms": 0.333, "formation_energy_eV_per_atom": -0.318, "structure_is_from": "the Materials Project"}], "energy_above_that_mixture_meV_per_atom": 58}, "structure": {"cell": {"a": 7.576, "c": 3.241}, "sites": [["Ca", "1a", 0, 0, 0], ["Zr", "2c", "1/3", "2/3", 0], ["Zn", "6k", 0.339, 0, 0.5]], "relaxed_in": "r²SCAN", "before_relaxation": {"source": "a calculated one from the Alexandria database", "space_group": "P6/mmm", "cell": {"a": 7.674, "c": 3.237}, "sites": [["Ca", "1a", 0, 0, 0], ["Zr", "2c", "1/3", "2/3", 0], ["Zn", "6k", 0.3392, 0, 0.5]]}}, "notes_on_the_results": {"notes": ["The formation energy is relative to fcc Ca, ω-Zr (lower in r²SCAN than its usual form) and hcp Zn.", "Only some starts reach its moments, and DFT often gives such a metal moments that the real one lacks, so this one's may not be real."]}, "run_times": {"relaxation_and_ground_state": ["The learned potential PET-MAD, first guess at the structure, which DFT may not use (9 atoms): 11 s on 4 vCPUs (Intel Xeon).", "r²SCAN single point, 13 runs: from 9 s (9 atoms, 275 k-points, light settings) to 48 s (9 atoms, 735 k-points, spin-polarised) on 4 vCPUs (AMD EPYC), summing to 3.6 min.", "r²SCAN single point, 5 runs (spin-polarised, light settings): from 15 s to 19 s (both of those: 18 atoms, 198 k-points) on 16 vCPUs (AMD EPYC), summing to 79 s.", "r²SCAN relaxation (9 atoms, 300 k-points, 5 steps): 15 s on 4 vCPUs (AMD EPYC).", "r²SCAN relaxation (9 atoms, 300 k-points, spin-polarised, 4 steps): 13 s on 16 vCPUs (AMD EPYC).", "r²SCAN single point with band energies (9 atoms, 735 k-points, bands at 144 k-points, spin-polarised): 29 s on 16 vCPUs (AMD EPYC).", "Together these used 49 vCPU-minutes."]}}